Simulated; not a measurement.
{"formula": "CsUTe2Cl", "space_group": "P2_1/m", "property": "electric field gradients and quadrupole couplings", "method": {"name": "r²SCAN+rVV10", "program": "dft", "known_error": "In our tests on 74 crystals, none a known magnet or with a U, 83 quadrupole couplings lay typically 10% from the measured ones, but small ones can be far off, and in four salts with nearly degenerate d orbitals Fe's Mössbauer splittings were mostly 1.6 to 3 times too large."}, "notes": ["The gradients are for atoms at rest. Vzz is the tensor's principal value of largest size. A coupling is the size of eQVzz/h, for the isotope's tabulated quadrupole moment Q (Stone, IAEA, INDC(NDS)-0833, 2021). A site's number counts its element's sites in the structure's order.", "Spin–orbit coupling is left out, which can move the gradients at and beside U and Te. In our tests it moved some heavy elements' by next to nothing, and Bi's in Bi₂Se₃ by over half.", "The gradients are those of the magnetic state, whose order, uneven filling of the orbitals or slight distortion can give a site a gradient or an asymmetry that the structure's symmetry forbids. Where it makes a site's atoms differ, the largest is given. An NQR line leaves out the hyperfine field of that order, which would split it.", "The remaining notes are on the crystal's structure and ground state.", "A partly filled 5f shell has several states in r²SCAN, and a calculation can end in one that is up to 0.1 eV per atom above the lowest, with another gap and another ranking of the magnetic orders.", "The ground state's moments on uranium are the spins alone, without the orbital moments that spin–orbit coupling brings. The real moments on uranium, and their order, may be quite different, or they may vanish.", "r²SCAN+rVV10 can choose the wrong magnetic order, or give one to a crystal that really has none."], "caution": "Some of these results are doubtful; see the notes after them.", "values": {"sites": {"Cs": {"Vzz_1e21_V_per_m2": -6.08, "asymmetry": 0.04, "isotope": "133Cs", "quadrupole_coupling_size_MHz": 0.504, "highest_NQR_line_MHz": 0.108}, "U": {"Vzz_1e21_V_per_m2": null}, "Te1": {"Vzz_1e21_V_per_m2": -2.88, "asymmetry": 0.08}, "Te2": {"Vzz_1e21_V_per_m2": -2.22, "asymmetry": 0.56}, "Cl": {"Vzz_1e21_V_per_m2": 3.06, "asymmetry": 0.81, "Vzz_axis": "towards a neighbouring U", "isotope": "35Cl", "quadrupole_coupling_size_MHz": 6.05, "highest_NQR_line_MHz": 3.33}}}, "structure": {"cell": {"a": 9.509, "b": 4.529, "c": 9.631, "beta": 108.38}, "sites": [["Cs", "2e", 0.1751, 0.25, 0.2932], ["U", "2e", 0.351, 0.25, 0.8091], ["Te", "2e", 0.5977, 0.25, 0.3752], ["Te", "2e", 0.6958, 0.25, 0.9889], ["Cl", "2e", 0.0678, 0.25, 0.6614]], "relaxed_in": "r²SCAN+rVV10", "starting_structure": "a calculated one from the Alexandria database"}, "ground_state": {"method": "r²SCAN+rVV10", "program": "dft", "energy_above_hull_meV_per_atom": 76, "magnetic_order": "antiferromagnetic"}, "notes_on_the_results": {"notes": ["In 10²¹ V/m², Vzz comes out as +19.6 (asymmetry 0.68) at U. That isn't given as a value, since the f shell may be partly filled, and this calculation can't be relied on for which of its orbitals are filled.", "By Löwdin's projections, Cl's p orbital along the axis of Vzz holds 1.72 electrons, and the two across it 1.81 each on average. These counts move charge from anions to cations, so they compare only between sites with like neighbours, and to about 0.03 electron. In our tests an imbalance of under 0.2 electron followed the gradient poorly.", "Where the asymmetry is near 1, Vzz's sign and axis say little.", "The remaining notes are on the crystal's structure and ground state.", "The crystal's relaxation moved far from the starting structure.", "r²SCAN puts the filled 5f levels of uranium too high and the empty ones too low, so the real gap may be much wider than r²SCAN's. Spin–orbit coupling, which is left out, splits the 5f bands of uranium, and may change the band gap markedly."]}, "run_times": {"this_property": ["r²SCAN+rVV10 single point with electric field gradients (20 atoms, 48 k-points, spin-polarised): 14 min on 16 vCPUs (Intel Xeon).", "r²SCAN+rVV10 single point (20 atoms, 48 k-points, spin-polarised): 3.8 min on 16 vCPUs (AMD EPYC).", "Together these used 4.7 vCPU-hours."]}}